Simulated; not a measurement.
{"step": "SiBrI3* → SiI3* + Br*", "face": "tetragonal MoSi₂(112)", "about": "Part of a network of reactions for the thermal atomic layer deposition of MoSi2 on itself. The slab was cut from the crystal at rev-vdW-DF2's lattice (a = 3.215, c = 7.867 Å), and is 8.3 Å thick, with its lowest 57% of atoms held and Si outermost. In rev-vdW-DF2 it had the lowest surface energy of 19 endings of 9 low-index faces that aren't polar, each in its smallest cell, at chemical potentials midway between those of the film's equilibria with its two neighbouring solids. In rev-vdW-DF2's tests of this slab with Cl, CO and an adatom, a finer k-mesh than the energies' moved an energy of adsorption by up to 0.02 eV (1.8%), a wider cell (where the site was the same) by 0.03 eV (2.3%), and more held layers by 0.09 eV (7.4%), where the percentages are of those energies' mean size. Its outer atoms shift off their symmetric places, in patterns that lie within 0.02 eV a cell of one another. The film is taken to be this form of the crystal, though it may grow in another, or be amorphous.", "method": "Plane-wave PAW DFT in our DFT code. rev-vdW-DF2 made the structures and vibrations, from starts that learned potentials proposed, and r²SCAN+rVV10, optB88-vdW and RPBE are single points on those structures. optB88-vdW is close kin to rev-vdW-DF2, so their agreement shows little, and RPBE has no dispersion, so it binds large fragments too weakly. A star marks what is adsorbed. Each fragment is alone in its cell on a clean face, where a film that grows is crowded and rough. Energies are electronic, with no zero-point energy unless they say so. The slab is Mo24Si60, with its lowest 48 atoms held, in a cell of 1.24 nm² by 27.5 Å, with a dipole correction. Its k-mesh is 2×2 shifted for structures and 3×3 for energies, which are extrapolated from a Gaussian smearing of 0.2 eV. Each energy had a search for lower electronic states. rev-vdW-DF2's also tested for a magnet, and the other methods have spin only where it found one. Wavenumbers are with the slab held still, so by the reduced mass the stretch of a bond to one of its atoms is too low, by up to about half where that atom is much the lighter. Reactants and products are each at their lowest found, and apart, from runs that aren't among those timed here. For a metal complex that any cycle doses, a whole silane, H2, O2, O3 and N2O, that is only among the forms in which it lands from the gas. Free molecules and solids were relaxed in rev-vdW-DF2 too, in cells and meshes of their own, and each method has one cutoff for them and the slab. Atoms count as bonded within 1.22 times the sum of their covalent radii plus 0.1 Å, and hollows of different stacking aren't told apart.", "search": "The learned potential PET-MAD began 36 scans and 80 guesses with the bonds half made, and refined the lowest. Another learned potential climbed from 32 copies of the lowest tops. DFT tried 5 of the lowest paths, and a lower one may exist. Moves between sites and conformers are taken to be faster than the step. One calculator jumped between all these structures, which is the likely cause of any warning on its trajectory's energy.", "known_errors": ["Against 15 barriers of small molecules on Ru, Rh, Ir and NiAl, derived from measurements (three are those of functionals that match molecular beams, one of them RPBE), the mean absolute error was 0.41 eV (46% of the mean size) in rev-vdW-DF2, 0.50 (55%) in r²SCAN+rVV10, 0.35 (39%) in optB88-vdW and 0.16 (18%) in RPBE. On average rev-vdW-DF2 put the 7 from the gas 0.56 eV (77%) too low, the 5 splittings on the surface 0.29 eV (31%) too low and the 3 recombinations 0.28 eV (22%) too high. In rev-vdW-DF2, 29 differences between them of over 0.2 eV (0.87 on average) were 58% off, and 86% had the right sign. So rev-vdW-DF2 missed our pass mark (0.2 eV and 25%, with differences under 50% off and 85% right in sign). RPBE met it. Trends between faces are barely tested. No measured case had a halogen, a precursor or a large ligand, or was on Mo or a silicide.", "A random 162 steps were searched again on PET-MAD alone, about three times as hard and from another seed. In rev-vdW-DF2 its top was over 0.1 eV lower (about 14% of a typical barrier) in 24, and that much higher in 11. Only 10 of the lower ones were converged saddles that lead to the products, and those were at most 0.5 eV lower.", "As a test of the program alone, VASP made r²SCAN+rVV10 single points on the same structures for 1099 steps of smaller fragments without spin. Its barriers differed from our DFT code's by a mean 0.004 eV (0.6% of their mean size), and by at most 0.03."], "outcome": "The top is a saddle that was converged on DFT's forces, with a negative curvature along its mode. DFT relaxations from its two sides gave the structures before and after it. Those could stop at 0.05 eV/Å, so either may be a shelf and no true minimum.", "top_above_the_reactants_eV": {"rev-vdW-DF2": 0.21, "r²SCAN+rVV10": 0.32, "optB88-vdW": 0.21, "RPBE": 0.12, "range": "0.20 eV, 93% of their mean size (0.11 eV without RPBE)"}, "top_above_the_free_molecule_eV": {"rev-vdW-DF2": -0.63, "r²SCAN+rVV10": -0.49, "optB88-vdW": -0.74, "RPBE": 0.4, "range": "1.14 eV, 202% of their mean size (0.25 eV without RPBE)", "signs": "differ, but only by RPBE's"}, "reaction_energy_eV": {"rev-vdW-DF2": -1.57, "r²SCAN+rVV10": -1.74, "optB88-vdW": -1.6, "RPBE": -1.6, "range": "0.17 eV, 10% of their mean size (0.17 eV without RPBE)", "signs": "agree"}, "rates": {"about": "By transition-state theory, at kT/h over the highest in free energy of the top and the two sides, with no tunnelling, diffusion or count of equivalent paths. Where two fragments meet, a constant is per site, and is to be multiplied by both coverages. The adsorbate's atoms vibrate harmonically on a rigid slab, with imaginary modes and those under 50 cm⁻¹ raised to that, which understates the entropy of what is loosely bound.", "°C": [200, 300, 400], "forward": {"rev-vdW-DF2_zero_point_change_to_the_top_eV": -0.02, "rev-vdW-DF2_prefactor_over_the_top_at_300_°C_per_s": "6.1e+12", "log10_rate_constant_per_s": {"rev-vdW-DF2": [10.7, 11.1, 11.4], "r²SCAN+rVV10": [9.5, 10.1, 10.6], "optB88-vdW": [10.7, 11.1, 11.4], "RPBE": [11.7, 11.9, 12.1], "range": [2.2, 1.8, 1.5], "range_without_RPBE": [1.2, 1.0, 0.8]}}, "backward": {"rev-vdW-DF2_zero_point_change_to_the_top_eV": -0.02, "rev-vdW-DF2_prefactor_over_the_top_at_300_°C_per_s": "5.9e+12", "log10_rate_constant_per_s": {"rev-vdW-DF2": [-6.0, -2.7, -0.4], "r²SCAN+rVV10": [-9.0, -5.2, -2.5], "optB88-vdW": [-6.3, -2.9, -0.6], "RPBE": [-5.3, -2.1, 0.1], "range": [3.7, 3.1, 2.6], "range_without_RPBE": [3.0, 2.5, 2.1]}}, "from_the_gas": {"about": "Of an ideal gas that is trapped at every collision, and then either leaves or takes this step, on 15 sites a nm².", "collisions_per_site_and_s_at_10_Pa": [3700.0, 3300.0, 3100.0], "log10_chance_per_collision": {"rev-vdW-DF2": [0.0, -0.1, -0.3], "r²SCAN+rVV10": [-0.2, -0.6, -1.0], "optB88-vdW": [0.0, 0.0, 0.0], "RPBE": [-9.2, -8.3, -7.6], "range": [9.2, 8.3, 7.6], "range_without_RPBE": [0.2, 0.6, 1.0]}}}, "in_rev-vdW-DF2": {"apart": {"SiBrI3*": "I to 1 Si", "Br*": "Br to 1 Si", "SiI3*": "Si to 1 Si"}, "along_the_path": {"before": {"eV_against_the_top_on_the_structures_mesh": -0.09, "parting_Br1–Si2_Å": 2.25, "bonded": "no bond to the slab"}, "top": {"eV_against_the_top_on_the_structures_mesh": 0.0, "parting_Br1–Si2_Å": 2.37, "bonded": "Br to 1 Si; I to 1 Si"}, "after": {"eV_against_the_top_on_the_structures_mesh": -1.29, "parting_Br1–Si2_Å": 3.43, "bonded": "Br to 1 Si; Si to 1 Si; I to 1 Si (×2)"}}, "at_the_top": {"bonds_to_the_slab_Å": {"Br1–Si(s)": [2.83], "I3–Si(s)": [2.81]}, "own_bonds_Å": {"Br1–Si2": 2.37, "Si2–I3": 2.63, "Si2–I4": 2.53, "Si2–I5": 2.52}, "bader_charge_e": -0.29, "bader_charges_e": {"Br1": -0.51, "Si2": 1.18, "I3": -0.28, "I4": -0.34, "I5": -0.34}, "work_function_eV": {"clean": 4.58, "with_it": 4.74}, "largest_move_of_a_slab_atom_Å": 0.09, "wavenumbers_cm-1": "44i 8 12 15 25 28 35 53 62 72 76 96 271 318 349", "structure_Å": "Br1 0.00 0.00 2.75; Si2 -1.99 0.68 3.84; I3 -2.30 3.08 2.80; I4 -3.91 -0.64 2.87; I5 -1.96 0.87 6.34; Si(s) 0.73 -0.22 0.03; Si(s) -2.48 2.98 -0.01"}}, "notes": ["SiBrI3* is taken as it lands from the gas, with no full bond from its Si to the slab. A form with one may be much lower, and may be the one in which it lands on another face.", "In RPBE the reactant lies above the free molecule at this structure, so that method's rates here mean little."], "run_times": ["a search for a fragment's poses with the learned potential PET-MAD (89 atoms): 561 s on 16 vCPUs (AMD EPYC).", "a search for a step's saddles with the learned potential PET-MAD (89 atoms): 2,440 s on 16 vCPUs (AMD EPYC).", "rev-vdW-DF2 search for a saddle and its ends in our DFT code, with the learned potential PET-MAD choosing the steps, 2 runs (89 atoms): 530 to 2,900 s each on 16 vCPUs (AMD EPYC).", "rev-vdW-DF2 relaxation of a slab in our DFT code (84 atoms): 23 s on 16 vCPUs (AMD EPYC).", "rev-vdW-DF2 single point on a slab in our DFT code, with a search for lower electronic states, 3 runs (84 to 89 atoms): 18 to 346 s each on 16 vCPUs (AMD EPYC, Intel Xeon).", "r²SCAN+rVV10 single point on a slab in our DFT code, with a search for lower electronic states, 2 runs (84 to 89 atoms): 123 to 174 s each on 16 vCPUs (AMD EPYC, Intel Xeon).", "optB88-vdW single point on a slab in our DFT code, with a search for lower electronic states, 2 runs (84 to 89 atoms): 34 to 45 s each on 16 vCPUs (AMD EPYC).", "RPBE single point on a slab in our DFT code, with a search for lower electronic states, 2 runs (84 to 89 atoms): 23 to 32 s each on 16 vCPUs (AMD EPYC).", "searches for saddles and their ends with a learned potential, and not DFT (89 atoms): 4 s on one shared H100.", "rev-vdW-DF2 force constants of an adsorbate by finite differences in our DFT code (89 atoms): 1,261 s on 16 vCPUs (Intel Xeon)."]}